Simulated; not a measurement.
{"series": "A free film of polar orthorhombic (Pca2₁) HfO2 with (011) faces, 8 layers of cations thick, at its crystal's own lattice, with 1 × (H2O taken up) on each face of the cell", "what_changes": "what cancels the polarisation's bound charge", "about": "These values are gathered from the members' own records, and the series may have further members that aren't given here. A pair of members is compared in the methods that have both. The methods disagree on it if two put it in opposite orders, each by more than any stated margin, and it's otherwise too close to tell if one is within that margin. Signs are counted likewise. A percentage is null where the mean size is within the margin. Agreement between methods doesn't show that they're right.", "quantities": [{"quantity": "the film's energy over the compound's usual crystal, against free H2O at 0 K, in meV per cation", "methods_and_checks": [{"for": ["nothing"], "about": "Single points, in VASP unless another code is named, on r²SCAN+rVV10 structures that the learned potential PET-MAD searched, at 0 K with static nuclei. One-shot HSE06 is HSE06's energy and levels on r²SCAN+rVV10's orbitals, without self-consistency. r²SCAN+rVV10's adsorption energies of water, with no vibrations, against 10 heats measured on oxides' powders: 39% off on average (our mark is 25%), and 10 are too large in size; the changes between them are 59% off (mark 50%), and 26 of 33 go the right way. This missed our marks. r²SCAN+rVV10's adsorption energies of water and ammonia, with no vibrations, against 6 from thermal desorption off single faces of TiO2 and MgO: 24% off on average (our mark is 25%), and 5 are too large in size; the changes between them are 40% off (mark 50%), and 6 of 6 go the right way. This met our marks. r²SCAN+rVV10's surface energies with water, against 7 measured on powders: 62% off on average (our mark is 25%), and 0 are too large in size; the changes between them are 92% off (mark 50%), and 13 of 17 go the right way. This missed our marks. A search with twice the effort, from another seed, found a lower form, by over 0.02 J/m², in 3 of 34 films with an ending or moved ions that keep their phase. The largest gain was 0.09 J/m², or 8% of their mean surface energy. The records give the forms so found, but a film with no such start may have missed as much."}, {"for": ["1 × (H⁺ taken off on the polarisation's positive face and H⁺ added on its negative one)"], "about": "Single points, in VASP unless another code is named, on r²SCAN+rVV10 structures that the learned potential PET-MAD searched, at 0 K with static nuclei. One-shot HSE06 is HSE06's energy and levels on r²SCAN+rVV10's orbitals, without self-consistency. It hasn't been checked against measurements. A search with twice the effort, from another seed, found a lower form, by over 0.02 J/m², in 3 of 34 films with an ending or moved ions that keep their phase. The largest gain was 0.09 J/m², or 8% of their mean surface energy. The records give the forms so found, but a film with no such start may have missed as much."}], "members": [{"member": "nothing", "note": "A film that we count as having left this phase is 0.11 J/m² lower in r²SCAN+rVV10. Its faces have over 11 μC/cm² of uncancelled charge. Any faces with which it leaves its phase are passed over, so its faces needn't be those that it has at other thicknesses. The bare film that its change counts from is only metastable, 0.36 J/m² over one that has left the phase, in r²SCAN+rVV10.", "r²SCAN+rVV10": 403.4, "r²SCAN": 358.8, "PBEsol": 333.2, "LDA": 345.9, "one-shot HSE06": 340.2}, {"member": "1 × (H⁺ taken off on the polarisation's positive face and H⁺ added on its negative one)", "note": "The bare film that its change counts from is only metastable, 0.36 J/m² over one that has left the phase, in r²SCAN+rVV10.", "r²SCAN+rVV10": 361.4, "r²SCAN": 319.9, "PBEsol": 291.7, "LDA": 301.9, "one-shot HSE06": 308.4}], "agreement": {"margin": 3.0, "all methods": {"on_each_member's_sign": {"agree": 2, "disagree": 0}, "on_each_pair's_order": {"agree": 1, "disagree": 0}}, "r²SCAN against r²SCAN+rVV10": {"on_each_member's_sign": {"agree": 2, "disagree": 0}, "on_each_pair's_order": {"agree": 1, "disagree": 0}, "mean_difference": -43.0, "mean_absolute_difference_as_percent_of_the_mean_size": 11.3, "mean_absolute_difference_in_changes_between_members_as_percent_of_their_mean_size": 7.4}, "PBEsol against r²SCAN+rVV10": {"on_each_member's_sign": {"agree": 2, "disagree": 0}, "on_each_pair's_order": {"agree": 1, "disagree": 0}, "mean_difference": -69.9, "mean_absolute_difference_as_percent_of_the_mean_size": 18.3, "mean_absolute_difference_in_changes_between_members_as_percent_of_their_mean_size": 1.2}, "LDA against r²SCAN+rVV10": {"on_each_member's_sign": {"agree": 2, "disagree": 0}, "on_each_pair's_order": {"agree": 1, "disagree": 0}, "mean_difference": -58.5, "mean_absolute_difference_as_percent_of_the_mean_size": 15.3, "mean_absolute_difference_in_changes_between_members_as_percent_of_their_mean_size": 4.8}, "one-shot HSE06 against r²SCAN+rVV10": {"on_each_member's_sign": {"agree": 2, "disagree": 0}, "on_each_pair's_order": {"agree": 1, "disagree": 0}, "mean_difference": -58.1, "mean_absolute_difference_as_percent_of_the_mean_size": 15.2, "mean_absolute_difference_in_changes_between_members_as_percent_of_their_mean_size": 24.3}}}, {"quantity": "the film's gap, in eV", "methods_and_checks": ["Single points, in VASP unless another code is named, on r²SCAN+rVV10 structures that the learned potential PET-MAD searched, at 0 K with static nuclei. One-shot HSE06 is HSE06's energy and levels on r²SCAN+rVV10's orbitals, without self-consistency. The crystals' ionisation energies in HSE06, one-shot or self-consistent, against 9 from photoemission on oxides and GaN: 7% off on average (our mark is 10%), and 3 are too large in size; the changes between them are 71% off (mark 50%), and 24 of 27 go the right way. This missed our marks. A search with twice the effort, from another seed, found a lower form, by over 0.02 J/m², in 3 of 34 films with an ending or moved ions that keep their phase. The largest gain was 0.09 J/m², or 8% of their mean surface energy. The records give the forms so found, but a film with no such start may have missed as much. With hydrogen on the faces, the levels depend on which of several nearly tied arrangements is lowest. In 33 of our first 94 watered films with several forms, those within 0.1 eV of each other differed by over 0.5 eV in the vacuum's step, and by up to 1.9 eV, or 30% of an ionisation energy. One-shot gaps are wider than self-consistent ones by 10% in TiO2, 32% in CeO2, and within 5% of them in our other compounds that had both."], "members": [{"member": "nothing", "note": "A film that we count as having left this phase is 0.11 J/m² lower in r²SCAN+rVV10. Its faces have over 11 μC/cm² of uncancelled charge. Any faces with which it leaves its phase are passed over, so its faces needn't be those that it has at other thicknesses. The bare film that its change counts from is only metastable, 0.36 J/m² over one that has left the phase, in r²SCAN+rVV10.", "r²SCAN+rVV10": 3.14, "one-shot HSE06": 4.37}, {"member": "1 × (H⁺ taken off on the polarisation's positive face and H⁺ added on its negative one)", "note": "The bare film that its change counts from is only metastable, 0.36 J/m² over one that has left the phase, in r²SCAN+rVV10.", "r²SCAN+rVV10": 4.33, "one-shot HSE06": 5.56}], "agreement": {"margin": 0.05, "one-shot HSE06 against r²SCAN+rVV10": {"on_each_member's_sign": {"agree": 2, "disagree": 0}, "on_each_pair's_order": {"agree": 1, "disagree": 0}, "mean_difference": 1.23, "mean_absolute_difference_as_percent_of_the_mean_size": 32.9, "mean_absolute_difference_in_changes_between_members_as_percent_of_their_mean_size": 0.0}}}, {"quantity": "the vacuum's level beside the polarisation's negative face, over that beside its positive one, in eV", "methods_and_checks": ["Single points, in VASP unless another code is named, on r²SCAN+rVV10 structures that the learned potential PET-MAD searched, at 0 K with static nuclei. One-shot HSE06 is HSE06's energy and levels on r²SCAN+rVV10's orbitals, without self-consistency. It hasn't been checked against measurements. A search with twice the effort, from another seed, found a lower form, by over 0.02 J/m², in 3 of 34 films with an ending or moved ions that keep their phase. The largest gain was 0.09 J/m², or 8% of their mean surface energy. The records give the forms so found, but a film with no such start may have missed as much. With hydrogen on the faces, the levels depend on which of several nearly tied arrangements is lowest. In 33 of our first 94 watered films with several forms, those within 0.1 eV of each other differed by over 0.5 eV in the vacuum's step, and by up to 1.9 eV, or 30% of an ionisation energy."], "members": [{"member": "nothing", "note": "A film that we count as having left this phase is 0.11 J/m² lower in r²SCAN+rVV10. Its faces have over 11 μC/cm² of uncancelled charge. Any faces with which it leaves its phase are passed over, so its faces needn't be those that it has at other thicknesses. The bare film that its change counts from is only metastable, 0.36 J/m² over one that has left the phase, in r²SCAN+rVV10.", "r²SCAN+rVV10": 2.39, "r²SCAN": 2.4, "PBEsol": 2.18, "LDA": 2.17}, {"member": "1 × (H⁺ taken off on the polarisation's positive face and H⁺ added on its negative one)", "note": "The bare film that its change counts from is only metastable, 0.36 J/m² over one that has left the phase, in r²SCAN+rVV10.", "r²SCAN+rVV10": -0.34, "r²SCAN": -0.35, "PBEsol": -0.26, "LDA": -0.22}], "agreement": {"margin": 0.05, "all methods": {"on_each_member's_sign": {"agree": 2, "disagree": 0}, "on_each_pair's_order": {"agree": 1, "disagree": 0}}, "r²SCAN against r²SCAN+rVV10": {"on_each_member's_sign": {"agree": 2, "disagree": 0}, "on_each_pair's_order": {"agree": 1, "disagree": 0}, "mean_difference": 0.0, "mean_absolute_difference_as_percent_of_the_mean_size": 0.7, "mean_absolute_difference_in_changes_between_members_as_percent_of_their_mean_size": 0.7}, "PBEsol against r²SCAN+rVV10": {"on_each_member's_sign": {"agree": 2, "disagree": 0}, "on_each_pair's_order": {"agree": 1, "disagree": 0}, "mean_difference": -0.065, "mean_absolute_difference_as_percent_of_the_mean_size": 10.6, "mean_absolute_difference_in_changes_between_members_as_percent_of_their_mean_size": 10.6}, "LDA against r²SCAN+rVV10": {"on_each_member's_sign": {"agree": 2, "disagree": 0}, "on_each_pair's_order": {"agree": 1, "disagree": 0}, "mean_difference": -0.05, "mean_absolute_difference_as_percent_of_the_mean_size": 12.5, "mean_absolute_difference_in_changes_between_members_as_percent_of_their_mean_size": 12.5}}}, {"quantity": "the polar shift in the film's middle, as a percentage of the crystal's", "methods_and_checks": ["Single points, in VASP unless another code is named, on r²SCAN+rVV10 structures that the learned potential PET-MAD searched, at 0 K with static nuclei. One-shot HSE06 is HSE06's energy and levels on r²SCAN+rVV10's orbitals, without self-consistency. It hasn't been checked against measurements. A search with twice the effort, from another seed, found a lower form, by over 0.02 J/m², in 3 of 34 films with an ending or moved ions that keep their phase. The largest gain was 0.09 J/m², or 8% of their mean surface energy. The records give the forms so found, but a film with no such start may have missed as much. With hydrogen on the faces, the levels depend on which of several nearly tied arrangements is lowest. In 33 of our first 94 watered films with several forms, those within 0.1 eV of each other differed by over 0.5 eV in the vacuum's step, and by up to 1.9 eV, or 30% of an ionisation energy."], "members": [{"member": "nothing", "note": "A film that we count as having left this phase is 0.11 J/m² lower in r²SCAN+rVV10. Its faces have over 11 μC/cm² of uncancelled charge. Any faces with which it leaves its phase are passed over, so its faces needn't be those that it has at other thicknesses. The bare film that its change counts from is only metastable, 0.36 J/m² over one that has left the phase, in r²SCAN+rVV10.", "r²SCAN+rVV10": 65.0}, {"member": "1 × (H⁺ taken off on the polarisation's positive face and H⁺ added on its negative one)", "note": "The bare film that its change counts from is only metastable, 0.36 J/m² over one that has left the phase, in r²SCAN+rVV10.", "r²SCAN+rVV10": 106.0}]}]}